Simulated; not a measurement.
{"formula": "CuNpBr6", "space_group": "C2", "property": "refractive index and optical absorption", "method": {"name": "r²SCAN+rVV10 by independent particles, moved to HSE06's gap, without excitons, local fields, phonons or spin–orbit coupling", "program": "dft", "known_error": "We have no test on magnets, and in our tests on 54 other crystals with direct gaps over 1.2 eV, it missed the refractive index measured below the gap by 3% on average."}, "notes": ["Spin–orbit coupling, which is left out, splits a partly filled f shell, and may change the gap and this spectrum markedly.", "HSE06 can hold up moments and open a false gap in a compound of more than divalent copper that is really a metal.", "The onsets share the error of HSE06's gap. We have no test on such magnets, and in our tests on four magnetic dioxides of actinides HSE06 missed the measured gap by 0.3 eV on average.", "The remaining notes are on the crystal's structure and ground state.", "r²SCAN binds monovalent Cu in halides too weakly against divalent Cu and the metal, by 0.3 to 0.5 eV for each Cu atom in our tests against measurement. So it makes the real CuCl, CuBr and CuI unstable, and halides with less Cu too stable.", "A partly filled 5f shell has several states in r²SCAN, and a calculation can end in one that is up to 0.1 eV per atom above the lowest, with another gap and another ranking of the magnetic orders.", "The ground state's moments on neptunium are the spins alone, without the orbital moments that spin–orbit coupling brings. The real moments on neptunium, and their order, may be quite different, or they may vanish.", "r²SCAN puts the filled 5f levels of neptunium too high and the empty ones too low, so the real gap may be much wider than r²SCAN's, as it was by 1.5 to 2 eV in our tests of three dioxides.", "r²SCAN+rVV10 can choose the wrong magnetic order, or give one to a crystal that really has none."], "caution": "Some of these results are doubtful; see the notes after them.", "structure": {"cell": {"a": 6.656, "b": 11.799, "c": 6.666, "beta": 103.1}, "sites": [["Cu", "2a", 0, 0, 0], ["Np", "2b", 0, 0.1044, 0.5], ["Br", "4c", 0.2089, 0.9375, 0.7725], ["Br", "4c", 0.2264, 0.2615, 0.7379], ["Br", "4c", 0.2188, 0.5863, 0.7517]], "relaxed_in": "r²SCAN+rVV10", "starting_structure": "a calculated one, made by putting other elements into a structure from the Materials Project or the Crystallography Open Database and relaxing it with the learned potential PET-OMat"}, "values": {"refractive_index_at_long_wavelengths": 2.11, "electronic_permittivity": 4.46, "refractive_index_at_589_nm": 2.3, "refractive_index_at_589_nm_by_polarisation": {"at 38° from b": 2.18, "at 43° from c": 2.29, "at 39° from a": 2.41}, "birefringence_at_long_wavelengths": 0.213, "birefringence_at_589_nm": 0.226, "abbe_number": null, "onset_of_direct_absorption_at_1_per_μm_eV": 1.67, "onset_above_band_gap_eV": 0.09, "onset_of_direct_absorption_at_10_per_μm_eV": 1.78, "direct_absorption_at_589_nm_per_μm": 1.0, "efficiency_of_an_ideal_solar_cell_0.5_μm_thick_by_direct_absorption_percent": 24.9}, "ground_state": {"method": "r²SCAN+rVV10", "program": "dft", "energy_above_hull_meV_per_atom": 31, "magnetic_order": "antiferromagnetic"}, "notes_on_the_results": {"notes": ["Every transition is moved up by 1.30 eV, which makes the least direct gap 1.66 eV, as in HSE06. The band gap in HSE06 is 1.59 eV, and without phonons nothing is absorbed between the two.", "The transition across r²SCAN+rVV10's least direct gap is forbidden or nearly so: its Kane energy 2|p|²/m is under 0.01 eV. No transition at that point up to 3.0 eV higher has a mean Kane energy of 1 eV.", "Some polarisation reaches 1 per μm at 1.66 eV, and at 1.75 eV all of them do, a spread of 0.10 eV. The first polarisation lies at 33° from c and the last at 15° from b, 67° apart.", "Up to 9 eV, the mean ε₂, smoothed by 0.1 eV, has 6 peaks, of which the lowest in energy and the most prominent are 2.0 at 1.8 eV, 2.4 at 4.9 eV, 3.6 at 6.0 eV and 3.5 at 7.3 eV.", "Light of 589 nm lies above the direct gap, so the index there is the real part of a complex one, which we haven't tested and which can change fast with the wavelength. The mean index rises by 0.1805 from 656 to 486 nm, for an Abbe number of 7.2, which doesn't count, since the crystal absorbs at or near those wavelengths.", "Sunlight (AM1.5G) offers 26.0 mA/cm² above the band gap of 1.59 eV, of which a film 500 nm thick on a mirror, with no reflection at its front, absorbs 21.1 by direct transitions. With only the radiative loss of a perfect absorber with that gap, a film's efficiency would be 24.9%. That is as uncertain as the absorption near the edge.", "The shift exceeds the gap that it corrects, so the strength of the absorption near the edge is uncertain. Where that absorption is strong, the index is uncertain too, even at long wavelengths. In a magnet one shift for all transitions is crude, and those within an ion's own shell, which colour many such crystals, are missing. Its magnetic order, with its orbitals, has less symmetry than the given structure, and so adds to any difference between polarisations. Domains, or warmth, would average that part out. Local fields would lower the index and the absorption most for light polarised perpendicular to its chains. With Np, spin–orbit coupling could lower the edge by anything from almost nothing to about 1.2 eV, and no value from this spectrum is corrected for that. If p, d or f levels of Np form a band edge, spin–orbit coupling mixes them, which can brighten a weak or forbidden transition, though not one that parity forbids, and can shrink the spread between polarisations. r²SCAN+rVV10 misplaces the f levels of Np, so the transitions from or to them are unreliable.", "The remaining notes are on the crystal's structure and ground state.", "The crystal's relaxation moved far from the starting structure."]}, "run_times": {"this_property": ["HSE06 single point with band energies, 2 runs (16 atoms, 18 k-points, bands at 6 k-points, spin-polarised): 21 to 35 min each on 32 vCPUs (Intel Xeon).", "PBEsol+U single point, 2 runs (16 atoms, 9 k-points, spin-polarised): 42 s to 4.0 min each on 4 vCPUs (Intel Xeon).", "PBEsol+U search for the lowest filling of the orbitals (16 atoms, 9 k-points, spin-polarised, light settings): 2.2 min on 4 vCPUs (Intel Xeon).", "r²SCAN+rVV10 single point with independent-particle optics, with its SCF unconverged (16 atoms, 90 k-points, 113 empty bands, spin-polarised): 6.9 min on 16 vCPUs (AMD EPYC).", "r²SCAN+rVV10 single point with independent-particle optics (16 atoms, 90 k-points, 113 empty bands, k·p interpolation between the k-points, spin-polarised): 27 min on 32 vCPUs (Intel Xeon).", "r²SCAN+rVV10 single point with independent-particle optics (16 atoms, 90 k-points, 1 k-point for the optics, 46 empty bands, spin-polarised): 19 min on 16 vCPUs (Intel Xeon).", "Together these used 52 vCPU-hours."]}}